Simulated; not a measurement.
{"formula": "Au2ZnSn", "space_group": "P2_1/m", "property": "relaxed structure and formation energy", "method": {"name": "r²SCAN", "program": "our DFT code", "known_error": "On alloys and other crystals with few anions or none in our tests, it missed measured formation enthalpies by 0.05 eV per atom and volumes by 1.5% on average. Its competing phases and elements may have used any of our builds. Put on one zero, their energies agreed within 0.13 meV per atom in nine of ten, but about one magnetic run in fifty ended in another state."}, "notes": ["A learned potential took the relaxation's first steps, and DFT finished it. No distortion of lower symmetry was looked for, except any that an order of spins or orbitals brings, so the crystal may be unstable against one.", "The values with spin–orbit coupling rest on a further run, with no atom moved. All the others leave it out.", "The hull is built from a list of measured and predicted phases of these elements, in the same method. Most of those were relaxed by a learned potential and then loosely by DFT, which in a few left the potential's cell as it was.", "In our tests the cohesive energies of 22 transition metals missed by 0.4 eV per atom on average, and a compound carries its elements' errors in proportion.", "The states at the Fermi level are averaged over about 0.1 eV.", "A label such as Au1 counts that element's sites, in the structure's order.", "The formation energy is relative to fcc Au, hcp Zn and grey Sn.", "Our list of phases has no other structure of this formula, so none was compared.", "r²SCAN puts grey tin, the reference for Sn, about 0.1 eV per atom too far below white tin, the metal (against the real difference in Mehl et al., arXiv:2010.07168). So a metal's formation energy can be about 0.1 eV too high for each Sn atom, as our fit to measured intermetallics also finds, with a wide scatter. That changes its energy above the hull only where elemental Sn is a competing phase."], "structure": {"cell": {"a": 5.53, "b": 3.86, "c": 7.564, "beta": 107.68}, "sites": [["Au", "2e", 0.0673, 0.25, 0.3722], ["Au", "2e", 0.6636, 0.25, 0.7981], ["Zn", "2e", 0.6134, 0.25, 0.4199], ["Sn", "2e", 0.2198, 0.25, 0.8962]], "relaxed_in": "r²SCAN", "before_relaxation": {"source": "a calculated one from the Alexandria database", "space_group": "P2_1/m", "cell": {"a": 5.691, "b": 3.832, "c": 7.598, "beta": 106.52}, "sites": [["Au", "2e", 0.0699, 0.25, 0.3738], ["Au", "2e", 0.6645, 0.25, 0.7957], ["Zn", "2e", 0.6162, 0.25, 0.4144], ["Sn", "2e", 0.2215, 0.25, 0.8986]]}}, "values": {"formation_energy_eV_per_atom": -0.121, "energy_above_hull_meV_per_atom": 60, "cohesive_energy_eV_per_atom": 3.02, "band_gap_eV": 0.0, "states_at_fermi_level_per_eV_per_atom": 0.33, "unenhanced_sommerfeld_coefficient_mJ_per_K2_per_mol_of_atoms": 0.77, "density_g_per_cm3": 12.48, "volume_Å3_per_atom": 19.23, "magnetic_order": "none", "formation_energy_with_spin_orbit_eV_per_atom": -0.123, "band_gap_with_spin_orbit_eV": 0.0, "states_at_fermi_level_with_spin_orbit_per_eV_per_atom": 0.33, "dimensions_of_bonding": 3, "is_polar": false, "nearest_neighbours_Å": {"Au–Zn": 2.64, "Au–Sn": 2.77}, "neighbours": {"Au1": "4 Zn (1 at 2.64, 2 at 2.76 and 1 at 2.93 Å), 2 Sn at 2.90 Å and 4 Au (2 at 2.96 and 2 at 2.98 Å)", "Au2": "3 Zn (2 at 2.69 and 1 at 2.79 Å), 4 Sn (1 at 2.77, 2 at 2.93 and 1 at 2.94 Å) and 2 Au at 2.96 Å", "Zn": "7 Au at 2.64 to 2.93 Å, 2 Zn at 2.77 Å and 2 Sn at 3.41 Å", "Sn": "6 Au at 2.77 to 2.94 Å and 2 Zn at 3.41 Å"}, "shortest_distances_of_other_pairs_Å": {"Sn–Sn": 3.58}, "lowest_mixture_of_other_formulas": [{"formula": "AuSn", "space_group": "P6_3/mmc", "share_of_atoms": 0.5, "formation_energy_eV_per_atom": -0.13, "structure_is_from": "the Materials Project"}, {"formula": "AuZn", "space_group": "P2_13", "share_of_atoms": 0.5, "formation_energy_eV_per_atom": -0.232, "structure_is_by_analogy": true}], "energy_above_that_mixture_meV_per_atom": 60}, "repeats": [{"of": "relaxation and ground state", "report": ["VASP relaxed Au₂ZnSn again in r²SCAN, from our DFT code's structure but with its own starting spins, with VASP's own PAW files and energies of the elements. Our DFT code's values are in brackets.", "It has space group P2_1/m, with a = 5.574 Å (5.530 Å), b = 3.753 Å (3.860 Å), c = 7.718 Å (7.564 Å), β = 107.49° (107.68°), and no atom shifted by more than 0.021 Å within the cell.", "Formation energy: −0.119 eV per atom (−0.121).", "Volume: 19.25 Å³ per atom (19.23).", "Gap: 0.00 eV (0.00)."], "run_times": {"this_calculation": ["The learned potential PET-OMat, finite-difference Hessian to precondition DFT's relaxation, 2 runs (8 atoms): 9 to 10 s each on 4 vCPUs (AMD EPYC)."]}}], "notes_on_the_results": {"notes": ["The AuZn in the mixture lies 10 meV per atom below a measured form, which is in space group Pm-3m (COD 1510322).", "No lower state came from starting with parallel or opposed spins."]}, "run_times": {"relaxation_and_ground_state": ["The learned potential PET-MAD, first guess at the structure, which DFT may not use (8 atoms): 13 s on 4 vCPUs (Intel Xeon).", "Our DFT code, r²SCAN single point, 8 runs (8 atoms): from 7 s (240 k-points, light settings) to 48 s (240 k-points, spin-polarised, light settings) on 4 vCPUs, summing to 3.1 min.", "Our DFT code, r²SCAN single point, 5 runs: from 10 s to 18 s (both of those: 16 atoms, 120 k-points, spin-polarised, light settings) on 16 vCPUs, summing to 72 s.", "Our DFT code, r²SCAN relaxation, 2 runs (8 atoms): 11 s (240 k-points, 8 steps) and 30 s (560 k-points, 6 steps) on 16 vCPUs (AMD EPYC).", "Our DFT code, r²SCAN single point with band energies (8 atoms, 300 k-points, bands at 420 k-points): 11 s on 16 vCPUs (AMD EPYC).", "Our DFT code, r²SCAN single point with density of states (8 atoms, 150 k-points, 1,200-point k-mesh for the density of states): 7 s on 16 vCPUs (AMD EPYC).", "Our DFT code, r²SCAN+SOC single point with density of states (8 atoms, 150 k-points, 1,200-point k-mesh for the density of states): 41 s on 16 vCPUs (AMD EPYC).", "Together these used 59 vCPU-minutes."]}}